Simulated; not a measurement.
{"formula": "Cs2PbFeBr6", "space_group": "Immm", "property": "effective masses", "method": {"name": "r²SCAN+U+rVV10 without spin–orbit coupling or phonons, as the bare bands' conductivity masses, averaged over each edge's carriers at 300 K", "program": "The DFT code and BoltzTraP2 26.3.1", "known_error": "We have no test on magnets, whose masses depend strongly on the functional and the U."}, "notes": ["A carrier's mass is the harmonic mean over directions.", "The distance to the next band is the least at one k-point, among the states within 0.1 eV of the edge.", "The masses are averaged over magnetic domains.", "Spin–orbit coupling on its heavy atoms can change the masses markedly.", "The moments are held in their order, which a real crystal may have lost at 300 K. Another order, even of nearly the same energy, can halve or double a heavy mass.", "These masses can depend strongly on the U, and with the same U two codes differed by a quarter in one of our tests. Real carriers in such a crystal may hop as small polarons, which are left out.", "The remaining notes are on the crystal's structure and ground state.", "In our tests on five chlorides and bromides, the gap in r²SCAN with a U was up to 1.5 eV too narrow.", "With spin–orbit coupling a gap in r²SCAN+U+rVV10 is usually too narrow, so it needn't be nearer the real one than the gap without.", "r²SCAN+U+rVV10 can choose the wrong magnetic order, or give one to a crystal that really has none.", "With a U, an order of the d orbitals can distort a crystal far more than it really does."], "structure": {"cell": {"a": 7.851, "b": 7.894, "c": 11.182}, "sites": [["Cs", "4i", 0, 0, 0.2506], ["Pb", "2b", 0, 0.5, 0.5], ["Fe", "2d", 0.5, 0, 0.5], ["Br", "4j", 0.5, 0, 0.2636], ["Br", "8n", 0.2346, 0.2649, 0]], "relaxed_in": "r²SCAN+U+rVV10 (U = 2.5 eV on Fe)", "starting_structure": "a calculated one from the Alexandria database"}, "values": {"electron_mass_mₑ": 1.6, "electron_masses_by_direction_mₑ": {"along a": 1.2, "along c": 1.7, "along b": 2.0}, "electron_density_of_states_mass_mₑ": 1.9, "effective_density_of_conduction_states_at_300_K_per_cm3": 6.8e+19, "distance_to_the_next_conduction_band_of_its_spin_eV": 0.13, "hole_mass_mₑ": 1.4, "hole_masses_by_direction_mₑ": {"along c": 1.2, "along a": 1.4, "along b": 1.6}, "hole_density_of_states_mass_mₑ": 2.0, "effective_density_of_valence_states_at_300_K_per_cm3": 7.3e+19, "distance_to_the_next_valence_band_of_its_spin_eV": 0.1}, "ground_state": {"method": "r²SCAN+U+rVV10", "program": "dft", "energy_above_hull_meV_per_atom": 30, "magnetic_order": "antiferromagnetic"}, "notes_on_the_results": {"notes": ["The magnetic cell is twice as large as the crystal's primitive cell. That folds the bands, so the next band can be the same one, brought from another wavevector.", "The remaining notes are on the crystal's structure and ground state.", "The crystal's structure is within 0.1 Å of space group Fm-3m.", "The crystal's relaxation began in space group Fm-3m with 10 atoms in the primitive cell, and didn't keep that symmetry."]}, "run_times": {"this_property": ["r²SCAN+U+rVV10 single point with band energies, 6 runs (20 atoms, 64 k-points, spin-polarised): from 17 s (bands at 25 k-points) to 3.0 min (bands at 320 k-points) on 16 vCPUs, summing to 11 min.", "BoltzTraP2, band interpolation and Boltzmann transport (20 atoms, 12 bands, 443 irreducible k-points): 5 s on 4 vCPUs (AMD EPYC).", "Together these used 2.9 vCPU-hours."]}}